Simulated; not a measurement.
{"formula": "BiRuSe", "space_group": "P2_1/c", "property": "point defect", "of": {"defect": "Se vacancy"}, "method": {"name": "DD-RSH-CAM supercell at one k-point, with the atoms held where r²SCAN left them after a search in PBEsol, and corrected for its size", "program": "VASP 6.6.1, with our DFT code for the band gap and the permittivities, and pydefect 0.10.1 for the correction", "known_error": "Seven anion vacancies' levels were 0.2 eV from measured ones on average."}, "notes": ["Charges from +4 to −2 were calculated, in a supercell of 48 atoms whose images lie 9.7 Å apart. There, at one mean-value k-point, away from Γ, VASP relaxed 16 defect structures with PBEsol, and then, with r²SCAN, the best at each charge that the defect held. A relaxation stops, often at its first step in the second functional, once it is predicted to gain under 4 meV more in the first or 8 meV in the second, and that gain is counted. One that runs out of steps may have up to 50 meV left. The size correction (after Kumagai and Oba) uses a static permittivity of 35 to 39 by axis.", "The remaining notes are on the crystal's structure and ground state.", "Without spin–orbit coupling, the gap in r²SCAN of a compound of Pb, Bi or Po can be far wider than the real one, as it is in PbTe and Bi₂Te₃."], "caution": "Some of these results are doubtful; see the notes after them.", "structure": {"cell": {"a": 6.55, "b": 6.444, "c": 6.568, "beta": 113.34}, "sites": [["Bi", "4e", 0.145, 0.1375, 0.3749], ["Ru", "4e", 0.2966, 0.5123, 0.3024], ["Se", "4e", 0.3524, 0.6356, 0.6761]], "relaxed_in": "r²SCAN", "starting_structure": "a calculated one, made by putting other elements into a structure from the Materials Project or the Crystallography Open Database and relaxing it with the learned potential PET-OMat"}, "values": {"host_band_gap_eV": 0.83, "stable_charges": null, "transition_levels": [{"charges": "+1/-1", "above_valence_band_eV": null, "below_conduction_band_eV": null}, {"charges": "-1/-2", "above_valence_band_eV": 0.41, "below_conduction_band_eV": 0.42}]}, "ground_state": {"method": "r²SCAN", "program": "our DFT code", "energy_above_hull_meV_per_atom": 0, "magnetic_order": "none"}, "notes_on_the_results": {"notes": ["VASP then ran DD-RSH-CAM on five of the defect's structures and on the perfect cell, with the atoms held. Those are the states that were stable in r²SCAN or might become so, and the hybrid hasn't tested any other charge. The valence-band top is the perfect cell's highest level, moved by r²SCAN's step from its k-point to the true top, and the gap of 0.8 eV is DD-RSH-CAM's by our DFT code. These values leave out spin–orbit coupling, which narrows the ground state's gap by 0.05 eV. DD-RSH-CAM's share of exact exchange falls from 100% at short range to 4% at long range, which is the inverse of the crystal's electronic permittivity, and is half way between at 0.4 Å. Where a band edge is made of d levels whose shell isn't full, DD-RSH-CAM's gap can be far too wide: by 1 to 3 eV in the monoxides from MnO to NiO (Liu et al., 2020, J. Phys.: Condens. Matter 32, 015502). In our tests it is 0.7 eV too wide in TiO₂, whose shell is empty, and in LiCoO₂, whose cobalt has no moment, it is 6.5 eV where HSE06 gives 4.2.", "As the Fermi level rises through the gap, the defect's charge seems to go from +1 to −1, then −2. (+1/−1) isn't settled: at a charge of 0, a further hole may well be held like the one before it, but this method can't show by how much. Whatever that state's energy, the charges +1 and −1 cross 0.21 eV above the valence-band top and 0.61 eV below the conduction-band bottom, so the acceptor level is at least that deep. The charge of +1 may not be stable at all, since the state at a charge of 0 may lie lower. (−1/−2) lies 0.41 eV above the valence-band top and 0.42 eV below the conduction-band bottom.", "Counting from the valence-band top, the study from r²SCAN's energies, in HSE06's gap of 0.9 eV, has (+1/−1) unsettled at 0.43 eV; (−1/−2) at 0.66 eV. That puts (−1/−2) 0.29 eV below HSE06's conduction-band bottom. Not all of that study's levels are settled.", "At a charge of −1, with one unpaired electron and 72% of the atoms' spin on two Ru, its 3 nearest Ru (at first 2.44 to 2.49 Å away) move about 0.1 Å outwards, and its nearest Bi (at first 2.84 Å away) moves about 0.5 Å inwards. At a charge of +1, with one unpaired electron and 69% of the atoms' spin on two Ru, its 3 nearest Ru (at first 2.44 to 2.49 Å away) move about 0.1 Å outwards, and its nearest Bi (at first 2.84 Å away) moves about 0.1 Å outwards. At a charge of −2, its 3 nearest Ru (at first 2.44 to 2.49 Å away) move about 0.15 Å outwards, and its nearest Bi (at first 2.84 Å away) moves about 0.5 Å inwards.", "These further numbers aren't settled. By DD-RSH-CAM's own states, at +2, +1, 0, −1 and −2, (0/−1) lies 0.03 eV inside the valence band."]}, "run_times": {"this_property": ["Our DFT code, r²SCAN DFPT permittivity and Born charges with their ground state (12 atoms, 150 k-points, further k-points of its own for the field's response): 2.4 min on 16 vCPUs (AMD EPYC).", "Our DFT code, RPA@r²SCAN dielectric matrix at one q-point with its ground state (12 atoms, 4 k-points, 1,062 empty bands, 150 eV screening cutoff): 36 s on 16 vCPUs (AMD EPYC).", "Our DFT code, DD-RSH-CAM single point, 2 runs (12 atoms, 64 k-points): 3.7 to 3.8 min each on 16 vCPUs (AMD EPYC).", "Our DFT code, DD-RSH-CAM's screened stand-in single point with band energies (12 atoms, 64 k-points, bands at 6 k-points): 4.7 min on 16 vCPUs (AMD EPYC).", "Our DFT code, r²SCAN single point (12 atoms, 40 k-points): 11 s on 4 vCPUs (AMD EPYC).", "Our DFT code, HSE06 single point with band energies (12 atoms, 64 k-points, bands at 6 k-points): 3.3 min on 16 vCPUs (AMD EPYC).", "Our DFT code, HSE06 single point (12 atoms, 64 k-points): 2.4 min on 16 vCPUs (AMD EPYC).", "Our DFT code, r²SCAN single point with band energies (12 atoms, 80 k-points, bands at 4 k-points): 16 s on 4 vCPUs (AMD EPYC).", "Our DFT code, r²SCAN DFPT Γ-point phonons, permittivity and Born charges with their ground state (12 atoms, 150 k-points, further k-points of its own for the field's response): 4.4 min on 16 vCPUs (AMD EPYC).", "pydefect, finite-size charge corrections, 23 runs: 2 to 3 s each on 4 vCPUs (AMD EPYC), summing to 55 s.", "Its runs, timed or not, include those on the perfect crystal, and the semilocal search for the defect's structures."]}}